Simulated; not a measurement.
{"title": "Diffusion of La through Cu, by vacancies", "series": ["Guests in Cu, on the host's site", "La in elemental metals, on the host's site"], "method": "Plane-wave PAW DFT in our DFT code, in a neutral periodic cell of the ideal crystal, of fixed size, at 0 K, with no zero-point energy or spin–orbit coupling. The learned potential PET-MAD-S 1.6 proposed starting structures, and gives none of the values. r²SCAN relaxed them with quicker settings: a 2×2×2 k-mesh, a smearing of 0.2 eV, coarser grids, larger cores for a host's late metals, and plane waves that fade out around 390 eV. r²SCAN's energies are single points at those structures, on a 6×6×6 mesh (interpolated from a coarser one) with that cutoff at 450 eV and a search for lower electronic and magnetic states, and are extrapolated from a smearing of 0.1 eV to none. PBEsol, RPBE and optB86b-vdW gave single points on the coarse mesh, with spin only where r²SCAN has moments and with those structures stretched to each one's own lattice, and take r²SCAN's correction for the mesh.", "search": "The potential found 3 forms and tried 16 paths between them. r²SCAN then made 4 relaxations, screened the saddles that could matter by single points, and made 1 climbing-image elastic band, from bent starts. No saddle's vibrations were calculated. The search allows one vacancy, within 4.6 Å of the guest, and at most one host atom on a wrong site, so it leaves out clusters of vacancies. This is diffusion through the perfect lattice, while in a real film grain boundaries are often much faster.", "definitions": "The migration barrier is the highest saddle of the lowest path found on which the guest can travel without end, over the defect's lowest form. The pair has to travel as a whole, so the vacancy must also get round the guest, or leave it and come back. A binding energy is positive where the two attract. The activation energies are the highest saddle over the lone guest on its site, with and without the cost of making the vacancy, and hold at low temperature while few guests are paired. But where a vacancy costs less than the binding energy, most guests on these sites are paired in equilibrium, so the one with equilibrium vacancies counts from the pair, and equals the migration barrier. Clusters aren't allowed for. A guest that prefers another sort of site has to pay that difference too. A removed host atom joins the host. A relaxation volume is by how much the defect would swell a free crystal, and directions are on the conventional cell's three axes.", "known_errors": "Against measurements, the main method's activation energies were 7% off on average (0.23 eV, and at worst 32% too low, for Pt in Pt) for self-diffusion in 9 metals, and 6% off on average (0.22 eV, and at worst 17% too high, for Al in Zr) for 14 solutes in Ni, W, Ti and Zr. Differences between guests in one host were off by 0.28 eV, which is 74% of their mean size, and 10 of the 11 over 0.3 eV had the right sign. That misses our mark for the differences. The barrier wasn't checked apart from the other terms. In tests, a final mesh 1.6 times as dense moved 9 barriers by 0.01 eV on average (0.4% of their size, and 0.03 eV at most), and 21 vacancies' formation energies by 0.03 eV on average (1.4% of their size, and 0.13 eV at most). Cells of twice the size moved 14 barriers by 0.09 eV on average (3.0% of their size, and 0.39 eV at most), and 12 vacancies' formation energies by 0.07 eV on average (2.3% of their size, and 0.29 eV at most). VASP in our DFT code's place moved 7 barriers by 0.01 eV on average (0.3% of their size, and 0.02 eV at most), and 4 vacancies' formation energies by 0.01 eV on average (0.3% of their size, and 0.02 eV at most). The search can miss a lower path or form. Of 53 routes that a test searched again, twice as hard and with other potentials, 4 ended with a saddle or a resting form over 0.1 eV lower, and 2 with one that much higher, by up to 23% of the barrier. Binding energies are less sure in proportion. The denser mesh moved 7 of them by 0.03 eV on average (9% of their size, and 0.06 eV at most), and the larger cells moved 10 by 0.04 eV (10%, and 0.14 eV at most).", "doubts": ["Some of these results are doubtful; see the notes after them."], "host": {"name": "Cu", "structure": "face-centred cubic", "space_group": "Fm-3m (225)", "r²SCAN lattice constants, Å": [3.576, 3.576, 3.576], "r²SCAN bulk modulus, GPa": 162, "supercell": "108 sites, at least 10.73 Å from their images"}, "values": {"migration barrier, eV": {"r²SCAN": 1.33, "PBEsol": 1.3, "RPBE": 1.08, "optB86b-vdW": 1.2}, "vacancy's formation energy, eV": {"r²SCAN": 1.16, "PBEsol": 1.25, "RPBE": 0.96, "optB86b-vdW": 1.14}, "activation energy with equilibrium vacancies, eV": {"r²SCAN": 1.33, "PBEsol": 1.3, "RPBE": 1.08, "optB86b-vdW": 1.2}, "binding energy of the lowest pair, eV": {"r²SCAN": 1.38, "PBEsol": 1.34, "RPBE": 1.11, "optB86b-vdW": 1.25}, "activation energy at a fixed concentration of vacancies, eV": {"r²SCAN": -0.05, "PBEsol": -0.03, "RPBE": -0.03, "optB86b-vdW": -0.05}, "r²SCAN binding energy of a pair 4.38 Å apart, partly with the quicker settings, eV": 0.01, "the path's highest hop that moves the guest": {"in which": "an atom of Cu moves 2.29 Å and the guest moves 1.23 Å", "its top over the lowest pair, eV": {"r²SCAN": 1.33, "PBEsol": 1.3, "RPBE": 1.08, "optB86b-vdW": 1.2}}, "directions": "That barrier is for travel in all three dimensions.", "agreement": "r²SCAN, PBEsol, RPBE and optB86b-vdW put the migration barrier from 1.08 to 1.33 eV, a spread of 19% of r²SCAN's value."}, "rates": {"about": "Each is log₁₀ of a rate in s⁻¹, as ν exp(−E/kT) with that functional's energy. ν is 3.5 THz, the frequency in a sine-shaped well of the limiting hop's r²SCAN height, length and mass. That leaves out the entropy and the number of equivalent hops, which can add two or more decades, and an error of 0.1 eV is 0.75 decades at 400 °C.", "one pair's passages over the highest saddle": {"100 °C": {"r²SCAN": -5.4, "PBEsol": -5.0, "RPBE": -2.0, "optB86b-vdW": -3.7}, "400 °C": {"r²SCAN": 2.6, "PBEsol": 2.8, "RPBE": 4.5, "optB86b-vdW": 3.6}, "800 °C": {"r²SCAN": 6.3, "PBEsol": 6.4, "RPBE": 7.5, "optB86b-vdW": 6.9}}, "one guest atom's, with equilibrium vacancies": {"100 °C": {"r²SCAN": -5.4, "PBEsol": -5.0, "RPBE": -2.0, "optB86b-vdW": -3.7}, "400 °C": {"r²SCAN": 2.6, "PBEsol": 2.8, "RPBE": 4.5, "optB86b-vdW": 3.6}, "800 °C": {"r²SCAN": 6.3, "PBEsol": 6.4, "RPBE": 7.5, "optB86b-vdW": 6.9}}}, "the lowest form, in r²SCAN": {"form": "The guest lies off the sites, 1.26 Å from the nearest. Empty sites: Cu (1.3 Å from the guest), Cu (1.3 Å from the guest).", "guest's nearest atoms' distances, Å": {"Cu": [2.59, 2.59, 2.59, 2.59, 2.91, 2.91, 2.91, 2.91, 3.32, 3.32, 3.32, 3.32, 3.32, 3.32, 3.32, 3.32]}, "guest's Bader charge, e": 1.3, "guest's Bader volume, Å³": 18.9, "guest's moment, μB": 0.0, "relaxation volume, Å³": 16.3, "atoms around the guest (x y z from it, Å)": "Cu 1.07 2.10 -1.07; Cu -1.07 2.10 1.07; Cu -1.07 -2.10 1.07; Cu 1.06 -2.10 -1.06; Cu 0.96 0.00 -2.75; Cu 2.75 0.00 -0.96; Cu -2.75 0.00 0.96; Cu -0.96 0.00 2.75; Cu -0.86 1.79 -2.66; Cu -0.86 -1.79 -2.66; Cu 2.66 1.79 0.86; Cu -2.66 1.79 -0.85; Cu 2.66 -1.79 0.86; Cu -2.66 -1.79 -0.85; Cu 0.85 1.79 2.66; Cu 0.85 -1.79 2.66"}, "the highest saddle, in r²SCAN": {"on a hop in which": "an atom of Cu moves 2.29 Å and the guest moves 1.23 Å", "guest's nearest atoms' distances, Å": {"Cu": [2.67, 2.67, 2.69, 2.72, 2.72, 2.75, 2.79, 2.79, 2.8, 2.8, 2.82, 2.86, 3.36, 3.44]}, "guest's Bader charge, e": 1.16, "guest's Bader volume, Å³": 17.7, "guest's moment, μB": 0.0, "relaxation volume, Å³": 19.2, "atoms around the guest (x y z from it, Å)": "Cu 1.77 -1.98 -0.22; Cu -0.23 -1.96 1.80; Cu 1.78 2.01 -0.13; Cu -0.24 2.01 1.82; Cu 1.75 0.04 -2.09; Cu -2.12 0.03 1.75; Cu -0.16 -1.86 -2.07; Cu -2.07 -1.87 -0.16; Cu 1.70 0.53 2.16; Cu -0.16 1.91 -2.04; Cu -2.07 1.91 -0.16; Cu -2.02 0.03 -2.03; Cu 3.35 0.05 -0.12; Cu -0.27 0.02 3.43"}, "path": {"about": "Energies here are r²SCAN's with the quicker settings, over form A, which is the lowest with the final ones. These hops can be repeated without end, and each round advances the guest by 1.26 Å along [1 1 0] on average.", "forms": {"A": {"energy, eV": 0.0, "form": "The guest lies off the sites, 1.26 Å from the nearest. Empty sites: Cu (1.3 Å from the guest), Cu (1.3 Å from the guest)."}, "B": {"energy, eV": 1.37, "form": "The guest is on a site of Cu, 0.04 Å from its centre. Empty site: Cu (4.3 Å from the guest)."}}, "hops": [{"from": "A", "to": "B", "in which": "an atom of Cu moves 2.29 Å and the guest moves 1.23 Å", "top, eV": 1.42}, {"from": "B", "to": "A", "in which": "an atom of Cu moves 2.29 Å and the guest moves 1.23 Å", "top, eV": 1.42}]}, "notes_on_the_results": {"doubts": ["In r²SCAN the guest binds a vacancy by more than one costs, so in equilibrium most guests would be paired, and its activation energy with equilibrium vacancies counts from the pair. Clusters with more vacancies weren't tried."]}, "run_times": ["r²SCAN relaxation of the perfect supercell, in our DFT code (108 atoms): 44 s on 16 vCPUs (AMD EPYC).", "r²SCAN single points at the full cutoff, on the fine mesh with a search for lower electronic states, and on the coarse mesh, in our DFT code, 2 runs (107 to 108 atoms): 1,028 to 1,082 s each on 16 vCPUs (AMD EPYC).", "single points in PBEsol, RPBE, optB86b-vdW, in our DFT code, 2 runs (107 to 108 atoms): 155 to 160 s each on 8 vCPUs (AMD EPYC).", "relaxations of a reference crystal or molecule in each functional, in our DFT code, 4 runs (1 to 4 atoms): 7 to 47 s each on 8 vCPUs (AMD EPYC).", "a search for forms and paths with the learned potential PET-MAD-S 1.6, which only proposes structures (107 atoms): 347 s on 8 vCPUs (AMD EPYC).", "a stretch of the search for the lowest path, which is many r²SCAN relaxations and elastic bands, in our DFT code (107 atoms): 31 s on one H100.", "r²SCAN single points at the full cutoff, on the fine mesh with a search for lower electronic states, and on the coarse mesh, in our DFT code, 3 runs (107 to 108 atoms): 39 to 52 s each on one H100.", "single points in PBEsol, RPBE, optB86b-vdW, in our DFT code, 2 runs (107 to 108 atoms): 14 to 24 s each on one H100.", "a search for single sites' forms with the learned potential PET-MAD-S 1.6, which only proposes structures, 2 runs (107 to 108 atoms): 107 to 131 s each on 4 vCPUs (AMD EPYC).", "r²SCAN relaxations of one site, in our DFT code, 2 runs (107 to 108 atoms): 48 to 150 s each on 8 vCPUs (AMD EPYC, Intel Xeon)."]}